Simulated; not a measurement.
{"formula": "Rb3LiMn2Br8", "space_group": "P-3m1", "property": "orbital make-up of the electronic states", "method": {"name": "r²SCAN+U+rVV10 (U = 1.7 eV on Mn), with Löwdin's projections of the states", "program": "our DFT code", "known_error": "In our tests on eleven compounds of Cr to Ni, VASP's U, which acts on other orbitals than our DFT code's, gave the d states 1 to 9 points more of the valence edge, in one made the lowest empty state another band's, and moved the d states' centre up by up to 0.4 eV and the anion's p down by up to 0.6 in the five where those were compared, while another choice of orbitals often changes a share by 10 to 60% of itself."}, "notes": ["Our DFT code projects the states on free atoms' orbitals, made orthogonal by Löwdin's method, and our own script averages over energy, so counts and shares are approximate.", "A shell's centre is the mean energy of the middle 80% of its filled states, over all its element's atoms, and its marks are the means around their 10% and 90% points. Its count includes its share of the bonds, so a formally empty shell has one too.", "Energies are from the valence-band top, and states are counted down to −12 eV, or −17 for Rb 4p and Br 4p. A shell may have gaps between its marks, so its centre is a mean and needn't be a level. Weight in a distant band can pull a mark far out, and the centre too.", "The U lowers the filled states of the shell that it acts on and raises the empty ones, so these figures depend on its size.", "The shares of the highest filled and the lowest empty state are means over any states that are degenerate with them. Those within 0.3 eV can differ, since a flatter band nearby can outweigh that state.", "These states are calculated without spin–orbit coupling, which would split Br 4p and Rb 4p.", "The remaining notes are on the crystal's structure and ground state.", "In our tests on five chlorides and bromides, the gap in r²SCAN with a U was up to 1.5 eV too narrow.", "r²SCAN+U+rVV10 can choose the wrong magnetic order, or give one to a crystal that really has none."], "caution": "Some of these results are doubtful; see the notes after them.", "values": {"filled_shells": {"Rb 4p": {"electrons_per_atom": 6.0, "centre_eV": -9.67, "lower_mark_eV": -9.8, "upper_mark_eV": -9.6}, "Mn 3d": {"electrons_per_atom": 5.2, "centre_eV": -2.87, "lower_mark_eV": -3.7, "upper_mark_eV": -0.6}, "Br 4p": {"electrons_per_atom": 5.7, "centre_eV": -1.56, "lower_mark_eV": -3.2, "upper_mark_eV": -0.5}}, "shares_within_0.3_eV_of_the_valence_band_top_percent": {"Br 4p": 80, "Mn 3d": 18, "the rest": 1}, "shares_within_0.3_eV_of_the_conduction_band_bottom_percent": {"Mn 3d": 54, "Br 4p": 4, "the rest": 42}, "shares_of_the_highest_filled_state_percent": {"Br 4p": 81, "Mn 3d": 18, "the rest": 1}, "shares_of_the_lowest_empty_state_percent": {"Mn 3d": 17, "Br 4p": 3, "the rest": 80}}, "structure": {"cell": {"a": 7.506, "c": 9.573}, "sites": [["Rb", "1a", 0, 0, 0], ["Rb", "2d", "1/3", "2/3", 0.3897], ["Li", "1b", 0, 0, 0.5], ["Mn", "2d", "1/3", "2/3", 0.7959], ["Br", "2d", "1/3", "2/3", 0.0506], ["Br", "6i", 0.1606, 0.8394, 0.6793]], "relaxed_in": "r²SCAN+U+rVV10 (U = 1.7 eV on Mn)", "starting_structure": "a calculated one from the Alexandria database"}, "ground_state": {"method": "r²SCAN+U+rVV10", "program": "our DFT code", "energy_above_hull_meV_per_atom": 56, "magnetic_order": "antiferromagnetic"}, "notes_on_the_results": {"notes": ["The highest energy at which Rb 4p holds most of the states is −9.57 eV, and the next band begins 5.50 eV above that.", "The rest of the states lies in shells that aren't named, such as most elements' outer s, or in no orbital, as between the atoms. At the conduction-band bottom it is so large that the named shells are a poor description. Most metals' empty p shells aren't projected on, so their neighbours' counts and shares take in part of that weight."]}, "run_times": {"this_property": ["Our DFT code, r²SCAN+U+rVV10 single point with density of states (28 atoms, 36 k-points, 240-point k-mesh for the density of states, spin-polarised): 4.4 min on 16 vCPUs (Intel Xeon)."]}}